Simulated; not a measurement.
{"title": "On fluorinated bixbyite In₂O₃(111), with 3.4 F per nm², one In atom takes 3 dmae in exchange for the surface's halide", "sort": "ligand exchange", "process": "A model of a step in thermal atomic layer etching. Materials and reagents are varied systematically, so this pair needn't be a known or workable etch.", "surface": "fluorinated bixbyite In₂O₃(111), with 3.4 F per nm². The reacting atom is one of the top In atoms, chosen for its bonds to F. It starts with 3 O and 3 F as neighbours, of which no F is terminal.", "notation": "Each energy is that of its equation's right side less the left, so it's negative where energy is released. What isn't in square brackets is a gas. dmae is 2-dimethylaminoethoxide.", "series": [{"series": "On fluorides and fluorinated surfaces, a metal atom takes 3 dmae in exchange for the surface's halide", "what_changes": "the surface", "here": "fluorinated bixbyite In₂O₃(111), with 3.4 F per nm²"}, {"series": "On fluorinated bixbyite In₂O₃(111), with 3.4 F per nm², one In atom takes 3 of an anionic ligand in exchange for the surface's halide", "what_changes": "the ligand", "here": "dmae"}, {"series": "On fluorinated bixbyite In₂O₃(111), with 3.4 F per nm², one In atom takes one dmae after another", "what_changes": "their number", "here": 3}, {"series": "On fluorides and fluorinated surfaces, a metal atom takes as many dmae as its valence", "what_changes": "the surface", "here": "fluorinated bixbyite In₂O₃(111), with 3.4 F per nm²"}], "method": {"slab": "The slab was cut from the bulk crystal, with 3 trilayers, of which the lowest is held. Some of the top layer's O were each exchanged for two F, at places that were sought with the learned potential PET-MAD and ranked in r²SCAN+rVV10. Its back has the same ending, which is held too. For this record DFT relaxed all but the 43 held atoms of the slab's 126 (In₄₈O₆₆F₁₂), in a periodic cell of 14.32 by 14.32 Å at 120° (1.78 nm²) that is 27.5 Å high.", "dft": "Plane-wave PAW DFT in our DFT code, with a cutoff of 570 eV (around which the plane waves fade out), a 2×2 mesh of k-points shifted from Γ by 0.5 and 0.5 of a step, Gaussian smearing of 0.02 eV and a dipole correction. Each gas is one molecule in a box, at the same cutoff. Structures were converged on r²SCAN+rVV10's own forces, to 0.03 eV/Å unless a doubt says otherwise, by our optimiser, in which a learned potential only chooses the next point. Each energy is then a single point with a search for lower electronic states, magnetic ones included. The values in HSE06-D3(BJ), rev-vdW-DF2, RPBE and ωB97M-V are such single points on r²SCAN+rVV10's structures, and not those methods' own minima or saddles. RPBE has no dispersion term, so can put a state that dispersion binds, as it does a large adsorbed molecule, far too high.", "search": "Each changed surface was searched with the potential PET-MAD-S 1.6, learned from r²SCAN without spin, with D3(BJ) added, in 528 to 624 relaxations from random starts, short hot dynamics, ligands placed anew and hops of anions. Only forms in which every ligand is whole and bonded to the reacting atom, and no other metal atom has moved by over 1.6 Å, were counted. Those counts include a deeper search, from new starts and with more moves of anions, for the surface with 2 dmae on its In atom and 2 F fewer, the surface with 3 dmae on its In atom and 3 F fewer and the surface without its In atom and 3 F. The vacancy was also searched without the limit on moves, which gained 0.1 eV at most. More starts were then made from these states' forms and their relatives' (with other ligands, or more or fewer, on this slab or a like one), and most were first relaxed and ranked with a second learned potential. Such a start led DFT to the given form of [the surface with 2 dmae on its In atom and 2 F fewer] and [the surface with 3 dmae on its In atom and 3 F fewer]. This record's counts and times leave out that ranking, and the starts that weren't kept. Molecules' shapes and spins were searched with the learned potential OrbMol-v2. DFT relaxed the lowest one or few of each, and its own lowest is given. A lower form may exist."}, "known_errors": ["This sort missed our check against the temperatures at which chlorosilanes and TiCl₄ begin to etch fluoride powders, which tests only an order. Over 17 cases, the energy of an atom's whole removal from one flat face in r²SCAN+rVV10 put 28 of 38 like pairs (74%) in the measured order, where the mark was 75% and chance gives 50%. Those cases rest on seven slabs, and no other ligand or sort of surface was tested.", "A search with twice the effort and another seed led DFT to a form of one of the changed surfaces over 0.1 eV lower in 11 of 46 repeated cases (by up to 1.33 eV). Those repeats were made without any deeper search. On halides, slabs with 1.5 to 2.1 times the atoms changed 12 cases' energies by 0.076 eV on average (2.1% of their mean size), and by at most 0.22. VASP, on the same structures and where it found the same total moments, changed 26 cases' energies by 0.035 eV on average (1.3% of their mean size), and by at most 0.18. A finer k-mesh changed 24 cases' energies by 0.007 eV on average (0.2% of their mean size), and by at most 0.08.", "With two or more ligands on the atom, one search alone can miss a far lower form. ", "Molecules and crystals passed our check of the changes between like cases, against measured or tabulated enthalpies, which include the vibrations that these energies lack. r²SCAN+rVV10's mean errors, with their shares of the enthalpies' mean size, were 0.17 eV (5%) for 19 sublimations of halides, 0.10 eV (9%) for 13 gaseous dimers and adducts, 0.31 eV (33%) for 9 gas reactions that each exchange two to four F for Cl (half of it from InF₃ alone) and 0.33 eV (35%) for 4 reactions that form gaseous acetylacetonates. In the first two groups its values mostly lie above the enthalpies. On r²SCAN+rVV10's structures the four shares were 4, 8, 50 and 52% in HSE06-D3(BJ); 11, 10, 39 and 46% in rev-vdW-DF2; 43, 42, 41 and 53% in RPBE; 4, 5, 35 and 24% in ωB97M-V.", "Energies are electronic ones, extrapolated to no smearing, with no zero-point, thermal or entropy terms and no spin–orbit coupling. They hold for this slab and coverage, and the slab's size wasn't varied for this case.", "These are differences between minima. No barrier was calculated, nor any decomposition of the ligands, and each gas is the one written molecule, though some would condense or form larger ones."], "values": [{"quantity": "energy to take up the last ligand from its acid", "definition": "[the surface with 2 dmae on its In atom and 2 F fewer] + Hdmae → [the surface with 3 dmae on its In atom and 3 F fewer] + HF", "eV": {"r²SCAN+rVV10": 0.13, "HSE06-D3(BJ)": -0.03, "ωB97M-V": 0.03}}, {"quantity": "energy for the atom to leave with its ligands", "definition": "[the surface with 3 dmae on its In atom and 3 F fewer] → [the surface without its In atom and 3 F] + In(dmae)₃", "eV": {"r²SCAN+rVV10": 6.69, "HSE06-D3(BJ)": 6.63, "rev-vdW-DF2": 5.29, "ωB97M-V": 6.96}}, {"quantity": "energy for the atom to leave as its plain halide", "definition": "[the starting surface] → [the surface without its In atom and 3 F] + InF₃", "eV": {"r²SCAN+rVV10": 6.65, "HSE06-D3(BJ)": 6.17, "rev-vdW-DF2": 5.54, "RPBE": 3.88, "ωB97M-V": 6.68}, "agreement": "The 4 methods with dispersion agree on the sign, and span 1.14 eV, or 17% of r²SCAN+rVV10's value. RPBE, without dispersion, has the same sign as r²SCAN+rVV10."}, {"quantity": "energy of the whole removal from this site", "definition": "[the starting surface] + 3 Hdmae → [the surface without its In atom and 3 F] + In(dmae)₃ + 3 HF", "eV": {"r²SCAN+rVV10": 5.7, "HSE06-D3(BJ)": 5.38, "rev-vdW-DF2": 4.81, "RPBE": 4.48, "ωB97M-V": 5.74}, "agreement": "The 4 methods with dispersion agree on the sign, and span 0.93 eV, or 16% of r²SCAN+rVV10's value. RPBE, without dispersion, has the same sign as r²SCAN+rVV10."}], "notes": ["In the search for the surface with 2 dmae on its In atom and 2 F fewer, the learned potential met a form 0.23 eV below the given one, in which a ligand broke up or bonded to another atom than a metal's, and which DFT didn't calculate. That form was passed over, so the state may be metastable.", "With 2 dmae, 2 of the surface's own F have gone to new sites, and that state's energy includes this, on which the methods can differ much.", "In the search for the surface with 3 dmae on its In atom and 3 F fewer, the learned potential met a form 0.67 eV below the given one, in which a ligand was no longer bonded to the reacting atom, and which DFT didn't calculate. That form was passed over, so the state may be metastable.", "With 3 dmae, 3 of the surface's own F have gone to new sites, and that state's energy includes this, on which the methods can differ much."], "states": {"about": "All of these are r²SCAN+rVV10's, unless a key names another method. An atom's number is its place in the cell, and a bonded neighbour is any atom within about 1.3 times the sum of the covalent radii. A slab's gap and edges are those of the whole thin slab at its k-points, surface states and underside included, so they aren't the material's own. Those points omit Γ, so they can overstate even the slab's gap, and serve only to compare states. Where a molecule has no bound empty level, its LUMO is a state of its box. The dipole is the whole cell's, and is positive where its positive end is on top. Numbers differ from state to state. Positions are those of the reacting atom, its ligands and their bonded neighbours, or of the atoms around a vacancy, with the vacuum along +z.", "each": [{"state": "the starting surface", "formula": "In₄₈O₆₆F₁₂", "bonded_neighbours_Å": {"In102": "O85 2.11, O86 2.11, O84 2.11, F122 2.22, F123 2.22, F121 2.22"}, "bonds_that_tie_it_to_the_surface_Å": {"In102": [2.11, 2.11, 2.11, 2.22, 2.22, 2.22]}, "bader_charges_e": {"In102": 2.03}, "gap_eV": {"r²SCAN+rVV10": 1.99, "HSE06-D3(BJ)": 2.96}, "band_edges_from_the_vacuum_eV": {"r²SCAN+rVV10": {"highest_filled": -7.25, "lowest_empty": -5.26}, "HSE06-D3(BJ)": {"highest_filled": -7.94, "lowest_empty": -4.98}}, "dipole_e_Å": 0.04, "positions_Å": "O84 15.99 0.97 12.30; O85 14.33 -1.93 12.30; O86 12.65 0.96 12.30; In102 14.32 0.00 13.16; F121 14.38 1.89 14.32; F122 12.66 -0.89 14.32; F123 15.92 -0.99 14.32"}, {"state": "the surface with 2 dmae on its In atom and 2 F fewer", "formula": "In₄₈C₈H₂₀N₂O₆₈F₁₀", "other_starts_relaxed_by_dft_lie_higher_by_eV": [0.19, 0.27, 0.35, 0.35, 0.38, 0.46], "bonded_neighbours_Å": {"In102": "O86 2.09, O85 2.11, O84 2.12, O125 2.19, O141 2.28, F121 2.24"}, "bonds_that_tie_it_to_the_surface_Å": {"In102": [2.09, 2.11, 2.12, 2.24]}, "ligands'_bonds_to_metal_atoms_Å": ["dmae: O125–In99 2.43, O125–In102 2.19, O125–In110 2.39, N128–In110 2.39", "dmae: O141–In100 2.33, O141–In102 2.28, O141–In109 2.36, N144–In109 2.42"], "rise_from_its_starting_place_Å": -0.03, "bader_charges_e": {"In102": 1.99, "O125": -1.22, "N128": -1.07, "O141": -1.23, "N144": -1.07, "sum over the ligands": -1.15}, "gap_eV": {"r²SCAN+rVV10": 2.04, "HSE06-D3(BJ)": 3.0}, "dipole_e_Å": 1.4}, {"state": "the surface with 3 dmae on its In atom and 3 F fewer", "formula": "In₄₈C₁₂H₃₀N₃O₆₉F₉", "other_starts_relaxed_by_dft_lie_higher_by_eV": [0.12, 0.12, 0.14, 0.22], "bonded_neighbours_Å": {"In102": "O86 2.10, O84 2.11, O85 2.12, O124 2.22, O156 2.22, O140 2.30"}, "bonds_that_tie_it_to_the_surface_Å": {"In102": [2.1, 2.11, 2.12]}, "ligands'_bonds_to_metal_atoms_Å": ["dmae: O124–In99 2.32, O124–In102 2.22, O124–In110 2.40, N127–In110 2.40", "dmae: O140–In100 2.42, O140–In102 2.30, O140–In109 2.34, N143–In109 2.45", "dmae: O156–In101 2.39, O156–In102 2.22, O156–In111 2.37, N159–In111 2.40"], "rise_from_its_starting_place_Å": 0.01, "bader_charges_e": {"In102": 1.98, "O124": -1.23, "N127": -1.07, "O140": -1.23, "N143": -1.07, "O156": -1.23, "N159": -1.07, "sum over the ligands": -1.79}, "gap_eV": {"r²SCAN+rVV10": 2.05, "HSE06-D3(BJ)": 3.0}, "band_edges_from_the_vacuum_eV": {"r²SCAN+rVV10": {"highest_filled": -5.57, "lowest_empty": -3.52}, "HSE06-D3(BJ)": {"highest_filled": -6.24, "lowest_empty": -3.24}}, "dipole_e_Å": 1.65}, {"state": "Hdmae", "formula": "C₄H₁₁NO", "bonded_neighbours_Å": {"H1": "O2 0.97"}, "bader_charges_e": {"H1": 0.57, "O2": -1.14}}, {"state": "HF", "formula": "HF", "bonded_neighbours_Å": {"H1": "F2 0.92"}, "bader_charges_e": {"H1": 0.72, "F2": -0.72}}, {"state": "the surface without its In atom and 3 F", "formula": "In₄₇O₆₆F₉", "other_starts_relaxed_by_dft_lie_higher_by_eV": [0.38, 0.4, 0.47], "bonded_neighbours_Å": {"O86": "In110 2.06, In61 2.08, In100 2.13", "O85": "In109 2.06, In59 2.08, In101 2.13", "O84": "In108 2.06, In60 2.08, In99 2.13", "F120": "In110 2.12, In101 2.21", "F121": "In109 2.12, In99 2.21", "In110": "O86 2.06, O92 2.15, O89 2.15, O117 2.16, F120 2.12", "In109": "O85 2.06, O91 2.15, O88 2.15, O119 2.16, F121 2.12", "In108": "O84 2.06, O90 2.15, O87 2.15, O118 2.16, F122 2.12"}, "gap_eV": {"r²SCAN+rVV10": 1.71, "HSE06-D3(BJ)": 2.71}, "dipole_e_Å": 0.43, "positions_Å": "O84 16.06 0.93 12.23; O85 14.26 -1.97 12.23; O86 12.65 1.04 12.23; In108 16.14 2.71 13.27; In109 15.75 -2.93 13.27; In110 11.07 0.22 13.27; F120 12.13 -1.15 14.48; F121 16.41 -1.32 14.48"}, {"state": "In(dmae)₃", "formula": "InC₁₂H₃₀N₃O₃", "other_starts_relaxed_by_dft_lie_higher_by_eV": [0.06], "bonded_neighbours_Å": {"In1": "O2 2.06, O18 2.08, O34 2.09, N21 2.43, N37 2.46, N5 2.53"}, "bader_charges_e": {"In1": 1.86, "O2": -1.2, "N5": -1.07, "O18": -1.2, "N21": -1.07, "O34": -1.22, "N37": -1.07}, "homo_lumo_gap_eV": {"r²SCAN+rVV10": 4.64, "HSE06-D3(BJ)": 5.15}, "positions_Å": "In1 9.51 10.42 8.68; O2 10.76 9.74 7.18; C3 11.97 9.15 7.53; C4 12.64 9.83 8.73; N5 11.70 9.94 9.85; C6 11.53 8.65 10.52; C7 12.10 10.93 10.84; H8 11.85 8.07 7.75; H9 12.67 9.21 6.69; H10 13.55 9.29 9.03; H11 12.92 10.84 8.44; H12 11.27 7.88 9.80; H13 10.73 8.75 11.26; H14 12.45 8.35 11.03; H15 11.29 11.04 11.57; H16 12.29 11.89 10.36; H17 13.02 10.62 11.36; O18 8.88 10.51 10.65; C19 7.88 9.61 11.01; C20 7.15 9.00 9.81; N21 8.10 8.44 8.83; C22 8.67 7.18 9.31; C23 7.46 8.21 7.53; H24 7.12 10.10 11.63; H25 8.29 8.79 11.64; H26 6.60 9.79 9.29; H27 6.44 8.22 10.15; H28 7.89 6.40 9.36; H29 9.10 7.31 10.30; H30 9.45 6.85 8.62; H31 6.67 7.44 7.62; H32 7.04 9.14 7.17; H33 8.21 7.86 6.82; O34 7.83 11.12 7.66; C35 7.71 12.49 7.52; C36 9.07 13.14 7.29; N37 10.02 12.80 8.38; C38 11.37 13.15 7.92; C39 9.69 13.52 9.61; H40 7.09 12.75 6.65; H41 7.22 12.96 8.40; H42 9.00 14.23 7.20; H43 9.49 12.73 6.37; H44 11.42 14.21 7.61; H45 11.64 12.52 7.08; H46 12.09 13.01 8.73; H47 10.42 13.28 10.38; H48 9.69 14.61 9.44; H49 8.71 13.21 9.97"}, {"state": "InF₃", "formula": "InF₃", "bonded_neighbours_Å": {"In1": "F4 1.92, F3 1.92, F2 1.92"}, "bader_charges_e": {"In1": 2.05, "F4": -0.68}}]}, "run_times": ["r²SCAN+rVV10 relaxation in our DFT code, with the learned potential PET-MAD choosing the steps, 21 runs (122 to 171 atoms): 87 to 397 s each on 16 vCPUs (AMD EPYC, AMD EPYC 9755, Intel Xeon).", "r²SCAN+rVV10 single point in our DFT code, with a search for lower electronic states, 21 runs (122 to 171 atoms): 194 to 858 s each on 16 vCPUs (AMD EPYC, AMD EPYC 9755, Intel Xeon, Intel Xeon 6975P-C).", "search for low forms with the learned potential PET-MAD and D3(BJ), 9 runs (122 to 171 atoms): 1,257 to 5,779 s each on 16 vCPUs (AMD EPYC, Intel Xeon).", "search for low forms with the learned potential PET-MAD and D3(BJ) (126 atoms): 1,986 s on 32 vCPUs (AMD EPYC).", "rev-vdW-DF2 single point in our DFT code, with a search for lower electronic states, 5 runs (122 to 171 atoms): 163 to 499 s each on 16 vCPUs (AMD EPYC, AMD EPYC 9755).", "RPBE single point in our DFT code, with a search for lower electronic states, 5 runs (122 to 171 atoms): 143 to 571 s each on 16 vCPUs (AMD EPYC, AMD EPYC 9755).", "HSE06-D3(BJ) single point in our DFT code, with a search for lower electronic states, 2 runs (122 to 126 atoms): 30 to 31 s each on one H200.", "ωB97M-V single point in our DFT code, with a search for lower electronic states, 2 runs (122 to 126 atoms): 99 to 112 s each on one H200.", "HSE06-D3(BJ) single point in our DFT code, with a search for lower electronic states, 3 runs (122 to 171 atoms): 34 to 50 s each on one H100.", "ωB97M-V single point in our DFT code, with a search for lower electronic states, 3 runs (122 to 171 atoms): 114 to 134 s each on one H100.", "search for a molecule's low forms with the learned potential OrbMol-v2, 4 runs (2 to 49 atoms): 16 to 276 s each on 8 vCPUs (AMD EPYC).", "r²SCAN+rVV10 relaxation of a molecule in our DFT code, with the learned potential OrbMol-v2 choosing the steps, 5 runs (2 to 49 atoms): 12 to 161 s each on 16 vCPUs (AMD EPYC, Intel Xeon).", "r²SCAN+rVV10 single point of a molecule in our DFT code, with a search for lower electronic states, 3 runs (2 to 17 atoms): 32 to 51 s each on 8 vCPUs (AMD EPYC).", "rev-vdW-DF2 single point of a molecule in our DFT code, with a search for lower electronic states, 3 runs (2 to 17 atoms): 18 to 31 s each on 8 vCPUs (AMD EPYC).", "RPBE single point of a molecule in our DFT code, with a search for lower electronic states, 3 runs (2 to 17 atoms): 9 to 18 s each on 8 vCPUs (AMD EPYC).", "HSE06-D3(BJ) single point of a molecule in our DFT code, with a search for lower electronic states (17 atoms): 17 s on one H200.", "ωB97M-V single point of a molecule in our DFT code, with a search for lower electronic states (17 atoms): 19 s on one H200.", "HSE06-D3(BJ) single point of a molecule in our DFT code, with a search for lower electronic states, 2 runs (2 to 4 atoms): 19 to 23 s each on 8 vCPUs (AMD EPYC).", "ωB97M-V single point of a molecule in our DFT code, with a search for lower electronic states, 2 runs (2 to 4 atoms): 58 to 66 s each on 8 vCPUs (AMD EPYC).", "r²SCAN+rVV10 single point of a molecule in our DFT code, with a search for lower electronic states, 2 runs (49 atoms): 65 to 93 s each on 16 vCPUs (AMD EPYC, Intel Xeon 6975P-C).", "rev-vdW-DF2 single point of a molecule in our DFT code, with a search for lower electronic states (49 atoms): 77 s on 16 vCPUs (AMD EPYC).", "RPBE single point of a molecule in our DFT code, with a search for lower electronic states (49 atoms): 55 s on 16 vCPUs (Intel Xeon).", "HSE06-D3(BJ) single point of a molecule in our DFT code, with a search for lower electronic states (49 atoms): 437 s on 16 vCPUs (Intel Xeon).", "a run of our DFT code that needed more memory (49 atoms): 366 s on 16 vCPUs (Intel Xeon).", "ωB97M-V single point of a molecule in our DFT code, with a search for lower electronic states (49 atoms): 39 s on one H100."]}